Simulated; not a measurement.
{"material": "amorphous Si₆₄H₃₆ at 1.839 g/cm³", "family": "covalent amorphous films", "design": {"base": "Si", "second": "H", "second_percent": 36, "third": null, "third_percent": 0, "fourth": null, "fourth_percent": 0, "packing": 86}, "nominal_atomic_percent": {"H": 36.0, "Si": 64.0}, "method": "One cell of this glass, which learned potentials quenched from the melt and DFT then relaxed. One cell's values scatter about the glass's. Springs hindered gas molecules from forming while it was hot, and where there is Si they also hinder any O from bonding to C or H. The density is an input. So fast a quench leaves far more dangling bonds than a real film has, and the composition may really crystallise or unmix. VASP then calculated the cells in r²SCAN+rVV10 at one k-point, without spin. A cell counts as relaxed if no force is over 0.15 eV/Å. A learned potential proposes how the ions follow a strain or a field, and directions in which it slides are pinned. That can leave one cell's modulus a fifth too high. The moduli are Voigt's averages, an upper bound. Neighbours are counted within 0.4 Å of the sum of their covalent radii but not across four-membered rings, and their means are over the atoms other than hydrogen. The mean bond length averages each kind of bond's median, and leaves out bonds to hydrogen. The formation energy is from the elements' crystals and molecules, whose runs had their own cutoff and k-meshes, with no correction. The electrons' responses are plain r²SCAN's. The spectrum is of independent electrons on a finer mesh, with the empty bands raised by HSE06's shift. The index is at 633 nm, from ε∞ in a finite field, with that spectrum's dispersion. A defect's absorption can pull a cell's index below √ε∞.", "check_against_measurements": {"summary": "Against measurements on deposited films, at their measured densities, this method's mean error, and its root-mean-square error in a change, were: Young's modulus 15% high and 31% (9 cases, and 4 with no value); index 31% high and 76% (10 cases, and 7 with no value); dielectric constant κ 4% low and 23% (13 cases, and 1 with no value). Over amorphous materials of all sorts, they were 1% high and 2% for 50 bond lengths, and 1% high and 13% for 53 coordination numbers. The index did no better than predicting no change. No formation energy or thermal conductivity was compared.", "properties": {"Young's modulus": {"bar": "missed, with an error in a change of 31%, against a bar of 22% and 143% for predicting no change", "least_change_taken_as_resolved": "37%"}, "dielectric constant κ": {"bar": "missed, with an error in a change of 23%, against a bar of 15% and 40% for predicting no change", "least_change_taken_as_resolved": "27%"}, "mean bond length": {"bar": "missed, with an error in a change of 2.7% among films, against a bar of 2% and 22% for predicting no change", "least_change_taken_as_resolved": "4%"}, "mean coordination number": {"bar": "missed, with an error in a change of 13% (15% among films), against a bar of 10% and 69% for predicting no change", "least_change_taken_as_resolved": "17%"}}, "failed": {"refractive index": "an error in a change of 76%, against a bar of 3.5% and 18% for predicting no change"}}, "atoms_in_the_cell": {"H": 48, "Si": 85}, "density_g_per_cm3": 1.839, "youngs_modulus_gpa": 51.353, "mean_coordination": 3.988, "mean_bond_length_angstrom": 2.342, "formation_energy_ev_per_atom": 0.173, "pressure_gpa": 0.942, "bulk_modulus_gpa": 33.308, "shear_modulus_gpa": 20.656, "failures": [], "structure_from_the_learned_potential": {"cubic_cell_side_angstrom": 13.004, "positions_angstrom": {"H": [[6.95, 3.385, 2.188], [10.111, 12.989, 3.501], [8.183, 2.731, 11.826], [3.766, 5.785, 3.229], [11.149, 2.749, 9.591], [12.966, 0.656, 0.467], [3.358, 4.776, 8.965], [12.951, 3.32, 1.642], [6.757, 0.547, 9.568], [11.197, 8.027, 0.176], [11.835, 5.454, 9.798], [1.816, 1.29, 2.703], [7.705, 9.824, 6.465], [4.409, 12.179, 9.839], [10.351, 4.707, 2.46], [6.173, 1.051, 0.214], [1.783, 4.361, 12.528], [8.339, 3.937, 9.282], [8.609, 6.439, 0.843], [10.896, 12.818, 0.459], [3.285, 1.939, 8.559], [6.441, 5.632, 11.929], [6.321, 1.735, 3.899], [4.622, 1.601, 11.017], [11.104, 2.039, 7.508], [2.151, 4.23, 1.841], [5.737, 0.325, 7.393], [11.232, 5.647, 12.748], [9.028, 0.726, 5.765], [10.404, 6.774, 11.006], [9.84, 9.658, 6.386], [3.196, 2.831, 12.479], [9.61, 2.317, 3.226], [11.977, 2.657, 11.84], [8.783, 3.407, 5.571], [4.153, 1.66, 2.687], [4.774, 5.324, 1.071], [11.788, 1.432, 3.794], [5.782, 2.602, 7.534], [12.707, 3.203, 7.94], [10.738, 3.98, 5.938], [2.415, 0.536, 6.435], [9.597, 5.131, 7.697], [3.41, 3.481, 3.508], [5.569, 3.46, 11.527], [4.499, 1.613, 6.087], [6.257, 7.002, 1.743], [0.679, 0.369, 4.558]], "Si": [[11.153, 1.932, 10.829], [0.752, 11.633, 4.529], [10.952, 9.683, 0.045], [3.175, 8.158, 1.684], [4.152, 4.973, 6.179], [11.64, 4.989, 5.323], [8.032, 6.575, 5.682], [4.054, 7.277, 5.996], [8.025, 12.997, 10.123], [2.738, 12.62, 12.426], [3.062, 1.682, 5.734], [5.906, 8.047, 12.935], [3.736, 5.623, 10.139], [12.083, 10.078, 4.744], [9.009, 9.659, 1.308], [9.941, 12.715, 6.371], [0.566, 0.389, 8.61], [1.761, 11.416, 8.502], [12.848, 6.422, 2.307], [3.62, 10.819, 7.16], [7.976, 11.594, 0.522], [12.768, 1.686, 4.88], [9.202, 0.949, 2.823], [0.413, 12.568, 12.564], [2.021, 9.113, 12.882], [4.33, 4.573, 3.881], [3.575, 9.499, 11.124], [11.791, 6.7, 6.904], [0.787, 4.289, 2.399], [5.098, 9.511, 1.653], [9.939, 10.624, 5.255], [9.184, 7.627, 11.021], [11.906, 0.937, 6.907], [5.673, 11.938, 6.878], [0.105, 10.467, 0.489], [7.168, 4.844, 9.087], [9.031, 1.519, 11.626], [2.405, 5.607, 12.007], [12.154, 6.735, 0.146], [4.101, 6.468, 0.39], [6.076, 4.018, 7.174], [3.136, 11.6, 10.371], [7.383, 10.553, 7.724], [3.235, 1.696, 11.529], [11.134, 10.98, 9.451], [0.577, 3.857, 4.69], [4.353, 8.652, 7.81], [12.878, 5.876, 8.814], [6.162, 12.916, 1.19], [12.976, 8.657, 6.378], [8.992, 7.207, 3.7], [7.967, 7.056, 9.144], [2.193, 3.77, 6.354], [6.396, 9.7, 3.712], [3.058, 1.055, 3.487], [9.498, 0.328, 0.584], [9.843, 9.851, 11.0], [1.335, 8.061, 3.069], [9.202, 11.903, 8.397], [0.814, 7.831, 9.611], [2.047, 8.267, 5.247], [0.343, 10.156, 2.778], [0.981, 3.852, 8.351], [7.577, 4.265, 5.417], [5.912, 11.837, 4.532], [6.946, 0.52, 3.304], [6.885, 6.503, 3.002], [6.053, 7.668, 4.86], [6.552, 4.26, 3.328], [3.146, 7.827, 9.561], [8.729, 9.502, 3.569], [2.072, 2.049, 9.429], [0.905, 7.365, 11.855], [7.724, 11.006, 11.342], [5.783, 4.787, 10.903], [3.8, 11.869, 3.496], [10.827, 5.835, 3.321], [6.416, 8.79, 8.901], [2.685, 10.533, 5.054], [5.924, 9.46, 11.092], [12.245, 12.861, 10.473], [8.2, 7.695, 0.148], [9.506, 6.607, 7.47], [0.045, 9.772, 8.501], [4.21, 11.66, 1.178]]}}, "structure_relaxed_by_dft": {"cubic_cell_side_angstrom": 13.004, "positions_angstrom": {"H": [[6.914, 3.369, 2.209], [10.225, 12.816, 3.497], [8.22, 2.664, 11.921], [3.761, 5.841, 3.283], [11.065, 2.657, 9.506], [12.948, 0.659, 0.412], [3.311, 4.777, 8.962], [12.929, 3.361, 1.673], [6.778, 0.583, 9.579], [11.12, 8.026, 0.214], [11.844, 5.387, 9.871], [1.942, 1.457, 2.653], [7.655, 9.845, 6.462], [4.398, 12.199, 9.783], [10.343, 4.719, 2.482], [6.25, 1.025, 0.232], [1.744, 4.386, 12.487], [8.329, 3.99, 9.339], [8.627, 6.407, 0.866], [10.902, 12.601, 0.377], [3.297, 1.947, 8.542], [6.367, 5.548, 11.998], [6.504, 1.719, 3.958], [4.596, 1.595, 10.972], [11.075, 2.024, 7.412], [2.133, 4.324, 1.851], [5.662, 0.371, 7.355], [11.217, 5.682, 12.731], [9.022, 0.636, 5.715], [10.377, 6.724, 10.966], [9.8, 9.564, 6.433], [3.161, 2.851, 12.434], [9.724, 2.171, 3.257], [12.051, 2.651, 11.703], [8.79, 3.431, 5.551], [4.319, 1.657, 2.665], [4.707, 5.256, 1.063], [12.153, 1.351, 3.626], [5.751, 2.624, 7.685], [12.666, 3.18, 7.906], [10.728, 3.984, 5.951], [2.832, 0.532, 6.469], [9.595, 5.139, 7.777], [3.363, 3.526, 3.528], [5.492, 3.414, 11.396], [4.687, 1.931, 5.919], [6.162, 6.965, 1.807], [1.227, 1.116, 4.874]], "Si": [[11.166, 1.884, 10.772], [0.489, 11.724, 4.6], [10.947, 9.688, 0.05], [3.148, 8.142, 1.692], [4.148, 4.985, 6.231], [11.605, 5.031, 5.361], [7.995, 6.562, 5.719], [4.025, 7.281, 6.009], [8.03, 12.987, 10.127], [2.75, 12.611, 12.423], [3.223, 1.741, 5.682], [5.909, 8.025, 12.95], [3.697, 5.639, 10.125], [12.056, 9.883, 4.687], [8.991, 9.633, 1.336], [9.964, 12.653, 6.334], [0.546, 0.386, 8.538], [1.739, 11.413, 8.484], [12.794, 6.48, 2.325], [3.55, 10.838, 7.086], [7.955, 11.551, 0.517], [12.89, 1.733, 4.859], [9.314, 0.799, 2.843], [0.416, 12.555, 12.533], [2.007, 9.128, 12.886], [4.301, 4.602, 3.917], [3.541, 9.522, 11.112], [11.778, 6.691, 6.963], [0.762, 4.356, 2.411], [5.075, 9.496, 1.652], [9.969, 10.521, 5.291], [9.169, 7.597, 11.022], [11.902, 0.925, 6.816], [5.612, 11.967, 6.876], [0.118, 10.466, 0.528], [7.158, 4.889, 9.096], [9.072, 1.465, 11.661], [2.376, 5.641, 12.006], [12.138, 6.768, 0.151], [4.09, 6.453, 0.415], [6.066, 4.008, 7.218], [3.128, 11.624, 10.34], [7.34, 10.592, 7.719], [3.209, 1.694, 11.504], [11.118, 10.938, 9.437], [0.544, 3.978, 4.715], [4.306, 8.696, 7.791], [12.853, 5.824, 8.855], [6.189, 12.91, 1.233], [12.978, 8.596, 6.369], [8.944, 7.2, 3.721], [7.935, 7.103, 9.133], [2.189, 3.763, 6.344], [6.346, 9.679, 3.722], [3.16, 1.118, 3.443], [9.552, 0.216, 0.581], [9.811, 9.821, 10.996], [1.304, 8.083, 3.073], [9.198, 11.904, 8.383], [0.792, 7.817, 9.583], [2.049, 8.267, 5.237], [0.378, 10.217, 2.828], [0.947, 3.816, 8.329], [7.547, 4.241, 5.439], [5.854, 11.821, 4.53], [7.027, 0.459, 3.347], [6.841, 6.481, 3.038], [6.025, 7.66, 4.894], [6.512, 4.233, 3.354], [3.126, 7.842, 9.546], [8.687, 9.495, 3.607], [2.062, 2.029, 9.39], [0.872, 7.41, 11.838], [7.691, 10.985, 11.331], [5.742, 4.784, 10.884], [3.726, 11.879, 3.498], [10.789, 5.861, 3.349], [6.374, 8.822, 8.893], [2.477, 10.586, 5.008], [5.886, 9.438, 11.103], [12.259, 12.818, 10.426], [8.2, 7.66, 0.169], [9.491, 6.611, 7.493], [0.027, 9.756, 8.466], [4.215, 11.66, 1.196]]}}, "run_times": ["melt and quenches on learned NEPs in LAMMPS, and an anneal on PET-MAD-S 1.6, 6 runs (133 to 134 atoms): 4,980 to 7,596 s each on 4 vCPUs (AMD EPYC).", "r²SCAN+rVV10 relaxation in VASP, 6 runs (133 to 134 atoms): 266 to 531 s each on 16 vCPUs (AMD EPYC, Intel Xeon).", "r²SCAN response to a field in VASP, 3 runs (133 to 134 atoms): 1,131 to 1,283 s each on 16 vCPUs (AMD EPYC).", "r²SCAN+rVV10 force constants in VASP, 3 runs (133 to 134 atoms): 343 to 881 s each on 16 vCPUs (AMD EPYC, Intel Xeon).", "r²SCAN+rVV10 elastic constants in VASP, 6 runs (133 to 134 atoms): 527 to 1,248 s each on 16 vCPUs (AMD EPYC, Intel Xeon).", "HSE06 levels in VASP, 4 runs (133 to 134 atoms): 91 to 101 s each on 16 vCPUs (AMD EPYC, Intel Xeon).", "r²SCAN optical spectrum in VASP, 4 runs (133 to 134 atoms): 318 to 382 s each on 16 vCPUs (AMD EPYC, Intel Xeon).", "r²SCAN response to a field in VASP, with no result: 62 s on 16 vCPUs (AMD EPYC)."]}